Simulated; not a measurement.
{"material": "Hf0.5Zr0.5O2 with Lu on 18.8% of the cation sites and compensating vacancies on 4.69% of the O sites, stress-free", "wanted": "its permittivity, stiffness and piezoelectric constants", "series": ["Hf0.5Zr0.5O2 with 6 X on cation sites and 3 anion vacancies, in a cell of 32 formula units, stress-free: the element X changes", "Hf0.5Zr0.5O2 with 2n Lu on cation sites and n anion vacancies, in a cell of 32 formula units, stress-free: the number n changes", "Fluorite oxides with 6 Lu on cation sites and 3 anion vacancies, in a cell of 32 formula units, stress-free: the host changes"], "method": "Plane-wave PAW DFT in our DFT code, at 0 K, in a neutral periodic cell of 32 formula units, Hf13Zr13Lu6O61, with a smooth cutoff centred at 570 eV (510 in HSE06). Structures were searched with the learned potential PET-MAD, and relaxed on the forces of r²SCAN+rVV10. The cations are in one fixed quasi-random arrangement. Vacancies and guest anions are on the lowest sites that a search of each stress-free phase found. The search for the tetragonal phase leans against forms in which Hf and Zr lose their eighth bond, so such a form can lie lower. The cell's edges are relaxed and its angles held, but for the monoclinic one. Values in r²SCAN, PBEsol, LDA and HSE06 are each relaxed again in that functional, on its own lattice. Gaps are between the last filled and the first empty level on four k-points that include Γ, after a search for lower electronic states. Optical permittivities and Born charges are by perturbation theory, on k-points that our DFT code refines. The ions' harmonic response, the stiffness and the Berry phases are by finite differences on the k-point (¼, ¼, ¼), and in HSE06 on those four points.", "definitions": "Permittivities are relative and at fixed strain, stiffnesses are at fixed field, and piezoelectric constants are the proper ones. All are those of one domain, with no part from moving walls, hopping defects or a change of phase. Axes 1, 2 and 3 are x, y and z, which lie along or near each cell's a, b and c. In the polar phase a is the long axis, and c points along the polarisation as counted from the fluorite structure. The tetragonal phase has a cell like the fluorite's, and its fourfold axis is that of its largest shift, which is usually a. d33f is along c, with the plane across it clamped. A mean is a third of the trace. The effective polar frequency is that at which one vibration with all the Born charges' strength would give the ions' part of the permittivity. The shifts are means along axis 3, for a field or a strain along it, and linearity is tested only there. Coordinations are Hoppe's effective ones.", "known_errors": ["Mean errors of r²SCAN+rVV10 against measurements at room temperature, with marks that were set beforehand: monoclinic and polar fluorites' static permittivity, 17% on 4 values (mark 25%); bulk yttria-stabilised zirconia's static permittivity, 21% on 4 values (mark 20%) and 44% on 1 change with doping, which misses; doped tetragonal and cubic films' static permittivity, 41% on 6 values (mark 25%), which misses; yttria-stabilised zirconia's optical permittivity, 9% on 1 value (mark 10%).", "For HfO2 and its alloys alone, the sizes were off by these amounts: static permittivity −31 to +145% (8 values).", "For ZrO2 and its alloys alone, the sizes were off by these amounts: static permittivity −11 to +27% (6 values); optical permittivity +9% (1 value).", "Laboratories differ by up to about half on these permittivities. Stiffnesses, piezoelectric constants, strained films and uncompensated vacancies weren't checked against measurements.", "Against denser k-meshes, in one or two doped cells, the semilocal permittivities, stiffnesses and e33 moved by 0.2% at most, and the shears' e by under 2%, but the one k-point splits tetragonal HfO2's two equal principal values by up to 6%.", "In 16 polar cells VASP, along our DFT code's patterns of shifts, differed on average by 2.9% in the ions' part of ε33, 3.7% in e33 and 0.6% in C33.", "In 3 doped hafnias, the standard deviation between two or three quasi-random arrangements was 0 to 2% in the monoclinic phase's mean static permittivity, 1 to 5% in the polar one's, 18 to 39% in the tetragonal one's and 7 to 43% in e33.", "In 5 doped zirconias, the standard deviation between two or three quasi-random arrangements was 0 to 1% in the monoclinic phase's mean static permittivity, 1 to 10% in the polar one's, 2 to 7% in the tetragonal one's and 3 to 32% in e33."], "doubts": ["Some of these results are doubtful; see the notes after them."], "phases": {"polar orthorhombic (Pca2₁)": {"mean_static_permittivity": {"r²SCAN+rVV10": 23.8, "r²SCAN": 24.3, "PBEsol": 25.4, "LDA": 25.4, "HSE06": 23.5}, "static_permittivity_11_22_33": {"r²SCAN+rVV10": [20.8, 23.9, 26.7], "r²SCAN": [21.3, 24.7, 26.9], "PBEsol": [22.2, 25.8, 28.1], "LDA": [21.2, 24.9, 30.2], "HSE06": [20.6, 23.8, 26.1]}, "mean_optical_permittivity": {"r²SCAN+rVV10": 4.68, "r²SCAN": 4.66, "PBEsol": 5.08, "LDA": 5.1, "HSE06": 4.35}, "e33_C_per_m2": {"r²SCAN+rVV10": -0.45, "r²SCAN": -0.33, "PBEsol": -0.41, "LDA": -0.46, "HSE06": -0.26}, "e31_C_per_m2": {"r²SCAN+rVV10": 0.1, "r²SCAN": -0.11, "PBEsol": 0.16, "LDA": 0.94, "HSE06": -0.11}, "e32_C_per_m2": {"r²SCAN+rVV10": -0.64, "r²SCAN": -0.6, "PBEsol": -0.56, "LDA": -0.55, "HSE06": -0.53}, "e15_C_per_m2": {"r²SCAN+rVV10": 0.21, "r²SCAN": 0.17, "PBEsol": 0.2, "LDA": 0.31, "HSE06": 0.16}, "e24_C_per_m2": {"r²SCAN+rVV10": 0.77, "r²SCAN": 0.76, "PBEsol": 0.82, "LDA": 0.95, "HSE06": 0.7}, "d33_pm_per_V": {"r²SCAN+rVV10": -0.9, "r²SCAN": -0.5, "PBEsol": -1.0, "LDA": -1.7, "HSE06": -0.3}, "d31_pm_per_V": {"r²SCAN+rVV10": 1.3, "r²SCAN": 0.4, "PBEsol": 1.5, "LDA": 4.2, "HSE06": 0.3}, "d32_pm_per_V": {"r²SCAN+rVV10": -1.8, "r²SCAN": -1.6, "PBEsol": -1.7, "LDA": -2.3, "HSE06": -1.4}, "d15_pm_per_V": {"r²SCAN+rVV10": 3.3, "r²SCAN": 2.7, "PBEsol": 3.3, "LDA": 5.0, "HSE06": 2.7}, "d24_pm_per_V": {"r²SCAN+rVV10": 10.8, "r²SCAN": 10.7, "PBEsol": 12.4, "LDA": 14.0, "HSE06": 9.6}, "d33f_pm_per_V": {"r²SCAN+rVV10": -1.18, "r²SCAN": -0.87, "PBEsol": -1.11, "LDA": -1.19, "HSE06": -0.68}, "C11_C22_C33_GPa": {"r²SCAN+rVV10": [358, 389, 390], "r²SCAN": [346, 384, 386], "PBEsol": [342, 372, 373], "LDA": [360, 398, 397], "HSE06": [346, 390, 391]}, "C23_C13_C12_GPa": {"r²SCAN+rVV10": [135, 118, 139], "r²SCAN": [132, 111, 132], "PBEsol": [131, 115, 134], "LDA": [143, 130, 148], "HSE06": [131, 108, 129]}, "C44_C55_C66_GPa": {"r²SCAN+rVV10": [71, 63, 88], "r²SCAN": [70, 61, 85], "PBEsol": [66, 60, 83], "LDA": [68, 62, 89], "HSE06": [72, 61, 85]}, "Hill_bulk_and_shear_moduli_GPa": {"r²SCAN+rVV10": [213, 91], "r²SCAN": [207, 89], "PBEsol": [205, 85], "LDA": [222, 89], "HSE06": [206, 90]}, "gap_eV": {"r²SCAN+rVV10": 3.73, "r²SCAN": 3.8, "PBEsol": 3.34, "LDA": 3.28, "HSE06": 4.95}, "lattice_constants_A": {"r²SCAN+rVV10": [5.236, 5.079, 5.119], "r²SCAN": [5.252, 5.091, 5.132], "PBEsol": [5.228, 5.073, 5.113], "LDA": [5.178, 5.035, 5.071], "HSE06": [5.246, 5.088, 5.129]}, "what_explains_them_in_r²SCAN+rVV10": {"volume_per_cation_site_A3": 34.04, "density_g_per_cm3": 8.434, "by_element": {"Lu": {"coordination": 6.7, "bond_A": 2.26, "bader_charge_e": 2.22, "mean_born_charge_e": 3.87, "shift_against_O_pm_per_MV_per_cm": 1.16, "shift_against_O_pm_per_percent_of_strain": -0.82}, "Hf": {"coordination": 6.5, "bond_A": 2.124, "bader_charge_e": 2.72, "mean_born_charge_e": 5.13, "shift_against_O_pm_per_MV_per_cm": 0.94, "shift_against_O_pm_per_percent_of_strain": -0.38}, "Zr": {"coordination": 6.5, "bond_A": 2.136, "bader_charge_e": 2.68, "mean_born_charge_e": 5.23, "shift_against_O_pm_per_MV_per_cm": 1.03, "shift_against_O_pm_per_percent_of_strain": -0.41}, "O": {"coordination": 3.4, "bond_A": 2.148, "bader_charge_e": -1.37, "mean_born_charge_e": -2.59}}, "largest_shear_stress_that_the_held_shape_leaves_GPa": 1.1, "anions'_mean_polar_shift_A": 0.191, "vacancies'_and_guest_anions'_sites": [{"what": "anion vacancy", "bonded_sites": ["Lu", "Lu", "Zr"], "nearest_dopant_A": 2.0, "nearest_vacancy_A": 5.8}, {"what": "anion vacancy", "bonded_sites": ["Hf", "Hf", "Zr"], "nearest_dopant_A": 3.5, "nearest_vacancy_A": 2.7}, {"what": "anion vacancy", "bonded_sites": ["Zr", "Zr", "Zr"], "nearest_dopant_A": 4.2, "nearest_vacancy_A": 2.7}], "effective_polar_frequency_per_cm": 282, "ions'_part_of_the_permittivity_33": {"linear": 22.1, "between fields of ±1 MV/cm": 22.2}, "with_the_ions_clamped": {"e33_C_per_m2": 0.41, "C33_GPa": 426}, "ions'_part_of_e33_C_per_m2": {"linear": -0.86, "between strains of ±0.5%": -0.87}}}, "tetragonal (P4₂/nmc)": {"mean_static_permittivity": {"r²SCAN+rVV10": 31.1, "r²SCAN": 31.0, "PBEsol": 33.6, "LDA": 30.1, "HSE06": 28.7}, "static_permittivity's_principal_values": {"r²SCAN+rVV10": [27.4, 29.4, 36.6], "r²SCAN": [28.0, 29.2, 35.7], "PBEsol": [29.5, 31.1, 40.2], "LDA": [28.0, 28.0, 34.4], "HSE06": [24.4, 28.9, 32.7]}, "mean_optical_permittivity": {"r²SCAN+rVV10": 4.74, "r²SCAN": 4.71, "PBEsol": 5.15, "LDA": 5.18, "HSE06": 4.38}, "Hill_bulk_and_shear_moduli_GPa": {"r²SCAN+rVV10": [193, 71]}, "gap_eV": {"r²SCAN+rVV10": 4.2, "r²SCAN": 4.22, "PBEsol": 3.71, "LDA": 3.69, "HSE06": 5.51}, "lattice_constants_A": {"r²SCAN+rVV10": [5.112, 5.105, 5.117], "r²SCAN": [5.135, 5.117, 5.134], "PBEsol": [5.107, 5.097, 5.11], "LDA": [5.059, 5.052, 5.06], "HSE06": [5.142, 5.115, 5.133]}, "share_of_Hf_and_Zr_with_eight_bonds_of_those_that_vacancies_allow": {"r²SCAN+rVV10": 0.8, "r²SCAN": 0.55, "PBEsol": 0.74, "LDA": 0.86, "HSE06": 0.43}, "note": "In r²SCAN+rVV10 it's nearer to the cubic phase than to the tetragonal one.", "what_explains_them_in_r²SCAN+rVV10": {"volume_per_cation_site_A3": 33.38, "density_g_per_cm3": 8.599, "by_element": {"Lu": {"coordination": 7.5, "bond_A": 2.279, "bader_charge_e": 2.23, "mean_born_charge_e": 3.9, "shift_against_O_pm_per_MV_per_cm": 0.9}, "Hf": {"coordination": 6.7, "bond_A": 2.138, "bader_charge_e": 2.73, "mean_born_charge_e": 5.2, "shift_against_O_pm_per_MV_per_cm": 0.82}, "Zr": {"coordination": 6.9, "bond_A": 2.161, "bader_charge_e": 2.69, "mean_born_charge_e": 5.33, "shift_against_O_pm_per_MV_per_cm": 1.01}, "O": {"coordination": 3.6, "bond_A": 2.169, "bader_charge_e": -1.37, "mean_born_charge_e": -2.63}}, "largest_shear_stress_that_the_held_shape_leaves_GPa": 0.6, "anions'_mean_tetragonal_shift_along_a_b_c_A": [0.09, 0.05, 0.08], "vacancies'_and_guest_anions'_sites": [{"what": "anion vacancy", "bonded_sites": ["Hf", "Hf", "Lu", "Zr"], "nearest_dopant_A": 2.2, "nearest_vacancy_A": 5.7}, {"what": "anion vacancy", "bonded_sites": ["Hf", "Hf", "Zr", "Zr"], "nearest_dopant_A": 4.2, "nearest_vacancy_A": 5.7}, {"what": "anion vacancy", "bonded_sites": ["Hf", "Hf", "Lu", "Zr"], "nearest_dopant_A": 2.2, "nearest_vacancy_A": 5.7}], "effective_polar_frequency_per_cm": 244, "ions'_part_of_the_permittivity_33": {"linear": 22.9, "between fields of ±1 MV/cm": 23.0}}}, "monoclinic (P2₁/c)": {"mean_static_permittivity": {"r²SCAN+rVV10": 17.8, "r²SCAN": 18.1, "PBEsol": 18.7, "LDA": 17.8, "HSE06": 17.5}, "static_permittivity's_principal_values": {"r²SCAN+rVV10": [15.8, 18.0, 19.7], "r²SCAN": [16.1, 18.4, 19.9], "PBEsol": [16.6, 18.9, 20.5], "LDA": [15.8, 18.0, 19.7], "HSE06": [15.8, 17.7, 19.2]}, "mean_optical_permittivity": {"r²SCAN+rVV10": 4.52, "r²SCAN": 4.49, "PBEsol": 4.89, "LDA": 4.91, "HSE06": 4.19}, "Hill_bulk_and_shear_moduli_GPa": {"r²SCAN+rVV10": [187, 83]}, "gap_eV": {"r²SCAN+rVV10": 4.04, "r²SCAN": 4.1, "PBEsol": 3.63, "LDA": 3.58, "HSE06": 5.28}, "lattice_constants_A": {"r²SCAN+rVV10": [5.315, 5.174, 5.182], "r²SCAN": [5.334, 5.19, 5.195], "PBEsol": [5.311, 5.172, 5.182], "LDA": [5.26, 5.128, 5.139], "HSE06": [5.332, 5.193, 5.189]}, "what_explains_them_in_r²SCAN+rVV10": {"angles_deg": [90.0, 90.0, 98.5], "volume_per_cation_site_A3": 35.24, "density_g_per_cm3": 8.147, "by_element": {"Lu": {"coordination": 6.5, "bond_A": 2.234, "bader_charge_e": 2.21, "mean_born_charge_e": 3.84, "shift_against_O_pm_per_MV_per_cm": 0.54}, "Hf": {"coordination": 6.4, "bond_A": 2.113, "bader_charge_e": 2.71, "mean_born_charge_e": 5.07, "shift_against_O_pm_per_MV_per_cm": 0.55}, "Zr": {"coordination": 6.4, "bond_A": 2.132, "bader_charge_e": 2.67, "mean_born_charge_e": 5.13, "shift_against_O_pm_per_MV_per_cm": 0.55}, "O": {"coordination": 3.4, "bond_A": 2.14, "bader_charge_e": -1.36, "mean_born_charge_e": -2.55}}, "largest_shear_stress_that_the_held_shape_leaves_GPa": 1.1, "vacancies'_and_guest_anions'_sites": [{"what": "anion vacancy", "bonded_sites": ["Hf", "Lu", "Zr"], "nearest_dopant_A": 2.1, "nearest_vacancy_A": 2.9}, {"what": "anion vacancy", "bonded_sites": ["Hf", "Lu", "Zr"], "nearest_dopant_A": 2.0, "nearest_vacancy_A": 2.9}, {"what": "anion vacancy", "bonded_sites": ["Hf", "Hf", "Zr"], "nearest_dopant_A": 3.6, "nearest_vacancy_A": 5.5}], "effective_polar_frequency_per_cm": 332, "ions'_part_of_the_permittivity_33": {"linear": 13.5, "between fields of ±1 MV/cm": 13.5}}}}, "changes": {"from": "Hf0.5Zr0.5O2, stress-free", "the polar phase's mean static permittivity": {"r²SCAN+rVV10": 0.9, "r²SCAN": 0.7, "PBEsol": 1.2, "LDA": 2.7, "HSE06": 0.8, "methods_agree_on_the_sign": "yes"}, "the polar phase's e33, in C/m²": {"r²SCAN+rVV10": 1.07, "r²SCAN": 1.04, "PBEsol": 1.03, "LDA": 1.15, "HSE06": 1.09, "methods_agree_on_the_sign": "yes"}, "the polar phase's d33 with its plane clamped, in pm/V": {"r²SCAN+rVV10": 2.7, "r²SCAN": 2.61, "PBEsol": 2.71, "LDA": 2.97, "HSE06": 2.64, "methods_agree_on_the_sign": "yes"}, "the tetragonal phase's mean static permittivity": {"r²SCAN+rVV10": -29.1, "r²SCAN": -46.3, "PBEsol": -29.8, "LDA": -16.1, "HSE06": -34.2, "methods_agree_on_the_sign": "yes"}, "the monoclinic phase's mean static permittivity": {"r²SCAN+rVV10": -0.7, "r²SCAN": -0.7, "PBEsol": -0.7, "LDA": -0.7, "HSE06": -0.6, "methods_agree_on_the_sign": "yes"}}, "r²SCAN+rVV10_structure_of_the_polar_phase": {"cell_A": [[10.473, 0.0, 0.0], [0.0, 10.158, 0.0], [0.0, 0.0, 10.239]], "fractional_positions": {"Lu": "0.9833 0.9981 0.0038; 0.7637 0.4746 0.7267; 0.4856 0.7610 0.7320; 0.4982 0.4867 0.5007; 0.5061 0.2577 0.2524; 0.2674 0.4947 0.7488", "Hf": "0.9813 0.9876 0.5141; 0.0181 0.7606 0.2561; 0.9963 0.4919 0.4973; 0.0198 0.2574 0.7535; 0.7373 0.7473 0.5067; 0.7600 0.2499 0.4819; 0.5112 0.7494 0.2391; 0.4835 0.4939 0.0036; 0.5089 0.2638 0.7684; 0.2623 0.9952 0.2507; 0.2323 0.7606 0.0042; 0.2344 0.7646 0.5048; 0.2331 0.2676 0.0093", "Zr": "0.0141 0.7510 0.7592; 0.9833 0.4983 0.9953; 0.0113 0.2600 0.2424; 0.7629 0.9861 0.7565; 0.7664 0.9902 0.2614; 0.7415 0.7694 0.0164; 0.7661 0.4933 0.2494; 0.7356 0.2624 0.0018; 0.4903 0.9930 0.9915; 0.4992 0.9789 0.4761; 0.2447 0.9918 0.7613; 0.2659 0.5003 0.2509; 0.2359 0.2626 0.4842", "O": "0.8616 0.8537 0.8807; 0.8794 0.8471 0.6303; 0.8692 0.8591 0.3847; 0.8800 0.8585 0.1394; 0.9076 0.5975 0.8270; 0.8374 0.5868 0.5567; 0.9399 0.5936 0.3191; 0.8174 0.5974 0.0737; 0.8695 0.3445 0.8692; 0.8974 0.3464 0.6123; 0.8738 0.3629 0.3667; 0.8850 0.3661 0.1179; 0.9283 0.0902 0.8162; 0.8170 0.0874 0.5854; 0.9111 0.1119 0.3558; 0.8205 0.1101 0.1064; 0.6156 0.8664 0.8747; 0.6287 0.8997 0.6156; 0.6163 0.8682 0.3687; 0.6361 0.9023 0.1269; 0.6142 0.6302 0.6224; 0.6807 0.6484 0.3349; 0.5774 0.6581 0.0733; 0.6168 0.3994 0.8748; 0.6380 0.3243 0.6213; 0.6338 0.3800 0.3740; 0.6344 0.3942 0.1235; 0.6689 0.1434 0.8355; 0.6436 0.1171 0.3743; 0.5696 0.1549 0.0719; 0.3517 0.8645 0.8753; 0.3661 0.9048 0.6102; 0.3724 0.8600 0.3663; 0.3896 0.8658 0.1212; 0.4368 0.5940 0.8420; 0.3497 0.6303 0.5910; 0.4346 0.5963 0.3243; 0.3259 0.6072 0.0853; 0.3706 0.3520 0.8826; 0.3865 0.3289 0.6230; 0.3614 0.3725 0.3752; 0.3771 0.3674 0.1259; 0.4269 0.0884 0.8079; 0.3873 0.1181 0.3968; 0.3268 0.1044 0.0929; 0.1122 0.8905 0.8788; 0.1257 0.8836 0.6328; 0.1153 0.9015 0.3832; 0.1395 0.8935 0.1344; 0.1687 0.6532 0.8434; 0.0854 0.6481 0.5842; 0.1836 0.6648 0.3352; 0.0663 0.6640 0.0812; 0.1129 0.3906 0.8760; 0.1365 0.3857 0.6167; 0.1192 0.3905 0.3703; 0.1322 0.4042 0.1247; 0.1808 0.1584 0.8395; 0.1053 0.1325 0.5894; 0.1663 0.1559 0.3185; 0.0731 0.1680 0.0775"}}, "notes_on_the_results": {"doubts": ["In every method the polar cell lies 32 to 34% of the way from the pure phase to the tetragonal phase, so its piezoelectric constants can be far from an undistorted one's.", "In r²SCAN, PBEsol and HSE06 the tetragonal cell has distorted with the cell's own period, and only 43 to 74% of the Hf and Zr that could have eight bonds keep them. That can halve its permittivity.", "In r²SCAN+rVV10 and HSE06 the monoclinic cell lies 25% of the way from the pure phase to the tetragonal phase, so its permittivity can be far from an undistorted one's."]}, "run_times": ["one phase's search with PET-MAD, and its r²SCAN+rVV10 relaxations in our DFT code, 6 runs (93 atoms): 620 to 5,405 s each on 8 vCPUs (AMD EPYC).", "r²SCAN+rVV10 relaxations and responses to fields and strains, for 3 phases, in our DFT code (93 atoms): 2,899 s on 16 vCPUs (AMD EPYC).", "the phases relaxed again in r²SCAN, in our DFT code, with steps from PET-MAD (93 atoms): 192 s on 8 vCPUs (AMD EPYC).", "r²SCAN relaxations and responses to fields and strains, for 3 phases, in our DFT code (93 atoms): 1,276 s on 16 vCPUs (AMD EPYC).", "the phases relaxed again in PBEsol, in our DFT code, with steps from PET-MAD (93 atoms): 115 s on 8 vCPUs (AMD EPYC).", "PBEsol relaxations and responses to fields and strains, for 3 phases, in our DFT code (93 atoms): 1,201 s on 16 vCPUs (AMD EPYC).", "the phases relaxed again in LDA, in our DFT code, with steps from PET-MAD (93 atoms): 116 s on 8 vCPUs (AMD EPYC).", "LDA relaxations and responses to fields and strains, for 3 phases, in our DFT code (93 atoms): 783 s on 16 vCPUs (AMD EPYC).", "HSE06 relaxations and responses to fields and strains, for 3 phases, in our DFT code (93 atoms): 475 s on one H200."]}